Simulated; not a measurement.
{"fragment": "IrI2", "formula": "IrI2", "face": "IrAl(110)", "about": "Part of a network of reactions for the thermal atomic layer deposition of IrAl on itself. The slab was cut from the crystal at rev-vdW-DF2's lattice (a = 3.006 Å), and is 6.5 Å thick, with its lowest 50% of atoms held and Al and Ir outermost. In rev-vdW-DF2 it had the lowest surface energy, by only 1 to 3%, of 8 endings of 5 low-index faces that aren't polar, each in its smallest cell, at chemical potentials midway between those of the film's equilibria with its two neighbouring solids. In rev-vdW-DF2's tests of this slab with Cl, CO and an adatom, a finer k-mesh than the energies' moved an energy of adsorption by up to 0.04 eV (2.2%), a wider cell (where the site was the same) by 0.02 eV (1.0%), and more held layers by 0.08 eV (4.1%), where the percentages are of those energies' mean size.", "method": "Plane-wave PAW DFT. rev-vdW-DF2 made the structures and vibrations, from starts that learned potentials proposed, and r²SCAN+rVV10, optB88-vdW and RPBE are single points on those structures. optB88-vdW is close kin to rev-vdW-DF2, so their agreement shows little, and RPBE has no dispersion, so it binds large fragments too weakly. A star marks what is adsorbed. Each fragment is alone in its cell on a clean face, where a film that grows is crowded and rough. Energies are electronic, with no zero-point energy unless they say so. The slab is Al32Ir32, with its lowest 32 atoms held, in a cell of 1.02 nm² by 22.5 Å, with a dipole correction. Its k-mesh is 2×2 shifted for structures and 3×3 for energies, which are extrapolated from a Gaussian smearing of 0.2 eV. Each energy had a search for lower electronic states. rev-vdW-DF2's also tested for a magnet, and the other methods have spin only where it found one. Free molecules and solids were relaxed in rev-vdW-DF2 too, in cells and meshes of their own, and each method has one cutoff for them and the slab. Atoms count as bonded within 1.22 times the sum of their covalent radii plus 0.1 Å, and hollows of different stacking aren't told apart. Wavenumbers are with the slab held still, so by the reduced mass the stretch of a bond to one of its atoms is too low, by up to about half where that atom is much the lighter.", "search": "The learned potential PET-MAD relaxed 112 starts, which were made by docking it at random sites. It then tried 64 changes to the lowest. Another learned potential relaxed 144 more starts. DFT relaxed 3 of the proposed structures.", "known_errors": ["Against 9 binding energies of H, O and small molecules on Ru, Rh and Ir, derived from measurements, the mean absolute error was 0.33 eV (29% of the mean size) in rev-vdW-DF2, 0.49 (43%) in r²SCAN+rVV10, 0.33 (29%) in optB88-vdW and 0.29 (25%) in RPBE. In rev-vdW-DF2, all of them were too strong. RPBE's error is mostly that of NH₃ and two alkanes, which it binds too weakly or not at all. In rev-vdW-DF2, 7 differences between them of over 0.2 eV (0.61 on average) were 25% off, and 100% had the right sign. So rev-vdW-DF2 missed our pass mark (0.2 eV and 25%, with differences under 50% off and 85% right in sign). Trends between faces are barely tested. No measured case had a halogen, a precursor or a large ligand, or was on Mo or a compound.", "In all 26 whole reactions that were checked against tabulated enthalpies (of metal halides, carbonyls and RuO₄), all four methods put the way from the gaseous precursor to the film too far uphill, by a mean 1.6 to 1.9 eV a molecule (47% to 57% of the mean size). Their spread doesn't show this error, and how it's shared among the steps is unknown.", "A random 75 early fragments were searched again, about three times as hard and from another seed. In rev-vdW-DF2 that found a state over 0.1 eV lower (3% of a mean formation energy) in 6 of them, by at most 0.8 eV. The larger ones among them had had about 50 to 65 starts on PET-MAD, where later ones have 112."], "first_starts_that_became_something_else_on_PET-MAD": {"IrI* + I*": 2}, "formation_energy_eV": {"reaction": "Ir(solid) + 2 HI(g) → IrI2* + H2(g)", "rev-vdW-DF2": -2.51, "r²SCAN+rVV10": -2.84, "optB88-vdW": -2.61, "RPBE": -1.66, "range": "1.18 eV, 49% of their mean size (0.33 eV without RPBE)", "signs": "agree"}, "in_rev-vdW-DF2": {"bonded": "Ir to 2 Al and 2 Ir; I to 1 Ir (×2)", "bonds_to_the_slab_Å": {"Ir1–Al(s)": [2.38, 2.38], "Ir1–Ir(s)": [2.82, 2.82], "I2–Ir(s)": [2.75], "I3–Ir(s)": [2.75]}, "own_bonds_Å": {"Ir1–I2": 2.59, "Ir1–I3": 2.59}, "bader_charge_e": -1.17, "bader_charges_e": {"Ir1": -1.01, "I2": -0.08, "I3": -0.08}, "work_function_eV": {"clean": 5.22, "with_it": 4.97}, "d_band_centre_of_the_bonded_atoms_when_clean_eV": -1.69, "largest_move_of_a_slab_atom_Å": 0.17, "wavenumbers_cm-1": "35 38 53 92 103 116 127 154 197", "poses_and_their_eV_above_it_on_the_structures_mesh": [["Ir to 2 Al and 2 Ir; I to 1 Ir (×2)", 0.0], ["Ir to 2 Al and 2 Ir; I to 1 Al and 1 Ir (×2)", 0.16]], "structure_Å": "Ir1 0.00 0.00 1.67; I2 1.98 -1.40 2.57; I3 -1.98 1.40 2.57; Al(s) 0.96 1.36 -0.04; Al(s) -0.96 -1.36 -0.04; Ir(s) -1.75 1.24 -0.17; Ir(s) 1.75 -1.24 -0.17"}, "run_times": ["a search for a fragment's poses with the learned potential PET-MAD (67 atoms): 139 s on 16 vCPUs (AMD EPYC).", "relaxations with a learned potential, and not DFT (67 atoms): 10 s on one shared H100.", "rev-vdW-DF2 relaxation of a slab, 4 runs (64 to 67 atoms): 18 to 81 s each on 16 vCPUs (AMD EPYC).", "rev-vdW-DF2 single point on a slab, with a search for lower electronic states, 3 runs (64 to 67 atoms): 18 to 173 s each on 16 vCPUs (AMD EPYC).", "r²SCAN+rVV10 single point on a slab, with a search for lower electronic states, 2 runs (64 to 67 atoms): 67 to 85 s each on 16 vCPUs (AMD EPYC).", "optB88-vdW single point on a slab, with a search for lower electronic states, 2 runs (64 to 67 atoms): 24 to 27 s each on 16 vCPUs (AMD EPYC).", "RPBE single point on a slab, with a search for lower electronic states, 2 runs (64 to 67 atoms): 18 to 63 s each on 16 vCPUs (AMD EPYC, Intel Xeon).", "rev-vdW-DF2 force constants of an adsorbate by finite differences in the DFT code (67 atoms): 151 s on 16 vCPUs (AMD EPYC)."]}